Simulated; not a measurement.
{"film": "borophosphosilicate glass with three B and two P to 14 Si", "gas": "CO", "method": "Plane-wave PAW DFT in VASP 6.6.1, at Γ, in fixed periodic cells with one neutral molecule or atom of the gas. The learned potential PET-MAD-S 1.6, with D3, proposed the sites and paths, and chose the optimiser's steps. Any structure here was then relaxed on r²SCAN+rVV10's own forces, with a cutoff of 400 eV and VASP's standard PAW datasets for most non-metals. Those settings also gave the vibrations, and leave multiple bonds such as N₂'s about 1% too long. Energies are single points at those structures, with more accurate datasets and a cutoff of 600 eV, in r²SCAN+rVV10, rev-vdW-DF2, PBE0-D3(BJ) and r²SCAN. The last lacks long-range dispersion, and any of them may prefer another site or path than the first's. Spin is assumed to be absent. Energies have no zero-point or thermal term, unless they say so.", "cells": "The film is modelled by 5 periodic cells, with no surface, which were chosen from 12 for a low energy and a wide gap. Each was built from chosen groups, with no dangling bond, by Wooten, Winer and Weaire's bond switching on our own rough springs, at a chosen 2.18 g/cm³, so its chemistry is assumed, and a deposited film has more defects. The learned potential PET-MAD-S 1.6 then relaxed each, with or without a brief anneal, and kept whichever of 40 or more local disturbances lowered it, and r²SCAN+rVV10 relaxed it to zero stress. This case tried 5 of them, with their atoms relaxed again in VASP.", "check_against_measurements": "This case has no verdict of its own. r²SCAN+rVV10's medians, with zero-point energy, were compared with measurements by marks that were set beforehand. Plain, melt-quenched amorphous SiO₂ passes, against silica glass. For He, Ne, H₂, O₂, Ar and N₂ the barriers to diffusion are off by 0.11 eV (14%) on average, and the permeabilities, at 200 to 1,000 °C, by a factor of 5. With Kr too, the permeabilities' activation energies are off by 0.16 eV (19%). Ar's barriers are too high, and O₂'s and N₂'s too low. SiO₂ of ordinary density that was built by bond switching is too open: its permeabilities are about 30 times too high, and their activation energies just miss their mark of 25%. A looser set of four barriers to diffusion, whose real films may differ from these cells, is off by 44%, and misses its mark of 35%. He's in amorphous ZrSiO₄ is within 1%, and water's is too low by under 10% in SiO₂ and by about a quarter in porous SiCOH, but H₂'s in hydrogenated carbon is six times too high. Against membranes that probably have pores or defects, with no mark, the activation energies of He and H₂ in SiC:H are six to eight times too high, and in the most methylated SiCOH, He's is about 20% too high and CO₂'s a third of the measured one. So a deposited film may pass a gas far more easily than these cells do.", "known_errors": "These are of the barrier to permeation in r²SCAN+rVV10, with percentages of the values' mean size. A case's cells scatter by 0.42 eV (37%) on average, as a standard deviation, so a median of five is itself rough. In cells of 22 films, nearly all of light elements, eight k-points or single points in a second code (our DFT code) each moved it by under 0.01 eV (under 1%) on average. Relaxing at the final settings moved it by 0.02 eV (1%), mostly through one cell that fell by a fifth. In the learned potential, eight copies of the cell with one molecule lowered it by 0.04 eV (3%) on average, and by up to 0.12 eV, in the 20 that converged. A harder search from another seed gave the same value, to 0.03 eV, in 24 of 28 cells, a lower one in two, a higher one in one, and no path in one. ", "film_alone": {"atoms_in_a_cell": {"Si": 28, "B": 6, "P": 4, "O": 75}, "density_g_per_cm3": 2.26, "median_gap_at_Γ_eV": {"r²SCAN+rVV10": 5.76, "rev-vdW-DF2": 5.02, "PBE0-D3(BJ)": 7.77, "r²SCAN": 5.89}}, "definitions": "A cell's path is the lowest that was found on which the gas can go on without end, in any one direction, through the periodic film. A window is a narrow place between two voids, and a top is a maximum of the energy along a path. The barrier to permeation is the highest top's energy minus the free gas's, and is negative where the whole path lies below that. The barrier to diffusion is that top's energy minus the cell's lowest site's, for a gas that has come to equilibrium among the sites. The gas has to stay whole, with no new covalent bond, though it may bind to a metal's ion, and H₂O, NH₃, HF and H₂ to any cation. Nothing here includes pinholes, cracks, grain boundaries, pores wider than a cell or transport after a reaction, any of which can carry far more in a real film. The potential searched the windows, dropping any hop in which the gas reacts, and it alone shows that a path joins up. DFT converged those of its tops that could be the highest, and their rivals, and then relaxed to both sides of the highest. A ring is a loop of the film's bonds at that top. The gas is followed in straight lines from the top to the minima on both sides, and may cross the smallest ring well before or after the top, which counts only if that ring is still whole. A larger ring is also named if one was found around the gas at the top. A top's lowest vibration is taken for the one along the path, and is left out. The gas's vibrations are harmonic, with the film held. One whose force constant is negative or under 0.05 eV/Å² is listed as soft, and is raised to that wherever it's used. The film's strain energy is that of its atoms as they stand, with the gas taken away, minus the relaxed film's. Two of the film's atoms count as bonded up to 0.33 Å beyond their covalent radii's sum, but not a metal to a metal, Si or Ge, nor two cations that only share an edge. A bond is listed as broken or made only if their distance also changes by more than 0.5 Å.", "cells_with_a_value": 5, "doubts": ["Some of these results are doubtful; see the notes after them."], "median_barrier_to_permeation_eV": {"r²SCAN+rVV10": 0.69, "rev-vdW-DF2": 0.82, "PBE0-D3(BJ)": 0.8, "r²SCAN": 0.96}, "methods_with_dispersion_agree_on_that": {"on_the_sign": true, "spread_eV": 0.13, "as_a_percent_of_r²SCAN+rVV10's": 19}, "median_barrier_to_diffusion_eV": {"r²SCAN+rVV10": 0.94, "rev-vdW-DF2": 1.04, "PBE0-D3(BJ)": 1.03, "r²SCAN": 0.97}, "r²SCAN+rVV10's_medians_with_the_gas's_zero-point_energy_eV": {"permeation": 0.74, "diffusion": 0.96}, "rough_permeability": {"about": "By transition-state theory at each cell's highest top alone: (kT/h) × (q_top/q_gas) × exp(−E/kT) × L²/(3V) ÷ RT. E is the barrier to permeation with no zero-point energy, L the path's repeat and V the cell's volume. q_top is the partition function of the gas's vibrations there, less the lowest, and q_gas the free ideal gas's in a unit volume, both from the bottoms of their wells. Every method takes r²SCAN+rVV10's vibrations. For a dilute gas, the flux through a film is this times the difference in pressure, divided by the thickness. It leaves out other paths and tops, tunnelling, the film's own motion and any change in the film on heating. It's therefore uncertain by a power of ten at best, and by many where the barrier is high, the film is cold or the cells differ.", "median_log10_of_mol_per_m_s_Pa": {"25 °C": {"r²SCAN+rVV10": -27.8, "rev-vdW-DF2": -30.1, "PBE0-D3(BJ)": -29.7, "r²SCAN": -32.5}, "200 °C": {"r²SCAN+rVV10": -23.2, "rev-vdW-DF2": -24.6, "PBE0-D3(BJ)": -24.4, "r²SCAN": -26.1}, "400 °C": {"r²SCAN+rVV10": -20.8, "rev-vdW-DF2": -21.8, "PBE0-D3(BJ)": -21.6, "r²SCAN": -22.8}, "900 °C": {"r²SCAN+rVV10": -18.2, "rev-vdW-DF2": -18.8, "PBE0-D3(BJ)": -18.7, "r²SCAN": -19.4}}, "r²SCAN+rVV10's_in_each_cell": {"25 °C": [-27.8, -38.1, -38.2, -26.6, -23.0], "200 °C": [-23.2, -29.9, -29.8, -22.5, -20.0], "400 °C": [-20.8, -25.7, -25.4, -20.3, -18.5], "900 °C": [-18.2, -21.3, -21.0, -18.0, -16.8]}}, "by_cell": {"cell 1": {"search": "The potential tried 72 windows and relaxed 29 hops among 61 sites, in 25,108 force calls. The path repeats after 16.4 Å. DFT was run at 1 of its 10 tops, and at 2 of rival paths.", "highest_top": {"energy_above_the_free_gas_eV": {"r²SCAN+rVV10": 0.69, "rev-vdW-DF2": 0.82, "PBE0-D3(BJ)": 0.8, "r²SCAN": 0.96}, "r²SCAN+rVV10": {"it_is": "a converged saddle", "zero-point_energy_above_the_free_gas's_eV": 0.05, "gas's_wavenumbers_per_cm": [160, 190, 250, 330, 2120], "gas's_bonds_Å": [1.143], "nearest_contacts_Å": "C···O 2.41, O···B 2.60, C···O 2.60, O···O 2.77, O···O 2.78, O···O 2.80", "gas's_Bader_charge": -0.03, "from_its_centre_to_the_untouched_film's_nearest_atom_Å": 2.03, "film's_largest_move_Å": "O 0.49", "film's_strain_energy_eV": 0.32, "film's_bonds_changed": "none", "gas's_atoms_from_its_centre_Å": "O -0.18 -0.36 -0.28; C 0.25 0.48 0.37", "film's_atoms_within_4_Å_of_that_centre": "O 1.94 -1.00 1.24; O -0.36 2.28 -1.40; B -2.75 -0.18 0.10; O -2.40 -0.25 1.41; O 2.27 -1.30 -1.15; O -2.62 0.99 -0.60; O -0.37 -1.62 2.39; Si -1.76 2.36 -0.59; O 1.33 0.69 -2.60; Si 1.65 -0.87 -2.59; Si 1.20 -1.92 2.38; P 3.06 -1.18 0.17; O -1.45 2.81 0.95; O 0.30 -1.71 -2.85; Si -1.97 -1.46 2.39; Si 0.53 2.07 -2.74; O -3.25 -1.28 -0.53; O -1.25 1.53 3.18; O 3.75 0.23 0.13"}}, "barrier_to_diffusion_eV": {"r²SCAN+rVV10": 0.94, "rev-vdW-DF2": 1.04, "PBE0-D3(BJ)": 1.03, "r²SCAN": 0.97}, "the_step_across_that_top_in_r²SCAN+rVV10": {"gas's_move_Å": 4.6, "film's_largest_move_Å": 0.4, "smallest_ring_found_that_the_gas_passes_through": "Si₅BPO₇", "top_above_the_minima_on_its_two_sides,_at_the_relaxations'_settings_eV": [0.83, 0.3]}}, "cell 2": {"search": "The potential tried 74 windows and relaxed 52 hops among 70 sites, in 40,691 force calls. The path repeats after 11.6 Å. DFT was run at 1 of its 6 tops, and at 1 of rival paths.", "highest_top": {"energy_above_the_free_gas_eV": {"r²SCAN+rVV10": 1.26, "rev-vdW-DF2": 1.36, "PBE0-D3(BJ)": 1.39, "r²SCAN": 1.54}, "r²SCAN+rVV10": {"it_is": "the highest of a few structures that were relaxed across the path, as no saddle converged near the proposed one", "zero-point_energy_above_the_free_gas's_eV": 0.07, "gas's_wavenumbers_per_cm": [200, 250, 280, 370, 2130], "gas's_bonds_Å": [1.141], "nearest_contacts_Å": "C···O 2.43, C···O 2.45, C···B 2.52, O···O 2.56, C···O 2.69, C···O 2.70", "gas's_Bader_charge": -0.05, "from_its_centre_to_the_untouched_film's_nearest_atom_Å": 1.85, "film's_largest_move_Å": "O 0.71", "film's_strain_energy_eV": 0.68, "film's_bonds_changed": "none", "gas's_atoms_from_its_centre_Å": "O -0.47 0.02 -0.14; C 0.62 -0.02 0.19", "film's_atoms_within_4_Å_of_that_centre": "O 0.45 2.33 0.87; O 0.71 -2.28 1.10; O 1.16 1.83 -1.69; O -1.68 -2.18 0.33; B 0.89 1.71 2.00; O 1.64 -0.56 -2.24; O -0.03 0.97 2.71; O -0.49 0.44 -2.84; O -0.29 -2.40 -1.87; Si 0.73 2.96 -0.59; P 1.02 0.78 -2.84; P -0.77 -2.63 1.52; O -1.05 -1.51 2.56; Si -1.79 -2.32 -1.30; Si 1.27 -2.17 -2.17; O -2.50 -1.01 -1.95; Si -0.24 -0.44 3.47; Si -2.06 0.14 -3.01; O 2.14 -2.86 -0.99; O 2.19 1.85 2.37; Si 2.10 -3.01 0.63; O -0.62 3.74 -0.97"}}, "barrier_to_diffusion_eV": {"r²SCAN+rVV10": 1.58, "rev-vdW-DF2": 1.67, "PBE0-D3(BJ)": 1.7, "r²SCAN": 1.64}}, "cell 3": {"search": "The potential tried 74 windows and relaxed 58 hops among 60 sites, in 44,688 force calls. The path repeats after 16.3 Å. DFT was run at 2 of its 11 tops, and at 4 of rival paths.", "highest_top": {"energy_above_the_free_gas_eV": {"r²SCAN+rVV10": 1.29, "rev-vdW-DF2": 1.45, "PBE0-D3(BJ)": 1.36, "r²SCAN": 1.57}, "r²SCAN+rVV10": {"it_is": "a converged saddle", "zero-point_energy_above_the_free_gas's_eV": 0.06, "gas's_wavenumbers_per_cm": [190, 230, 250, 320, 2130], "gas's_bonds_Å": [1.141], "nearest_contacts_Å": "C···O 2.55, O···O 2.55, O···B 2.55, C···O 2.58, C···O 2.65, O···O 2.66", "gas's_Bader_charge": -0.03, "from_its_centre_to_the_untouched_film's_nearest_atom_Å": 2.2, "film's_largest_move_Å": "O 0.96", "film's_strain_energy_eV": 0.86, "film's_bonds_changed": "none", "gas's_atoms_from_its_centre_Å": "O 0.06 -0.13 -0.47; C -0.08 0.17 0.62", "film's_atoms_within_4_Å_of_that_centre": "B -0.92 1.98 -1.52; O 2.26 1.02 1.13; O -0.40 -2.67 0.56; O 1.65 -1.51 1.72; O -1.93 -1.77 -1.11; O -0.03 1.50 -2.44; O -0.51 2.84 -0.54; P -1.88 -2.23 0.38; O -2.11 1.56 1.41; O -2.41 -1.27 1.33; Si 2.08 -0.06 2.31; O -2.21 1.58 -1.62; O 2.28 2.11 -1.19; Si 0.85 -2.90 1.57; O 1.01 0.57 3.31; Si 1.46 2.12 -2.55; Si 3.19 1.79 0.08"}}, "barrier_to_diffusion_eV": {"r²SCAN+rVV10": 1.62, "rev-vdW-DF2": 1.67, "PBE0-D3(BJ)": 1.63, "r²SCAN": 1.61}, "the_step_across_that_top_in_r²SCAN+rVV10": {"gas's_move_Å": 4.0, "film's_largest_move_Å": 1.5, "smallest_ring_found_that_the_gas_passes_through": "Si₇BP₂O₁₀", "top_above_the_minima_on_its_two_sides,_at_the_relaxations'_settings_eV": [1.58, 0.12]}}, "cell 4": {"search": "The potential tried 71 windows and relaxed 11 hops among 41 sites, in 14,193 force calls. The path repeats after 12.0 Å. DFT was run at 1 of its 4 tops, and at 1 of rival paths.", "highest_top": {"energy_above_the_free_gas_eV": {"r²SCAN+rVV10": 0.61, "rev-vdW-DF2": 0.73, "PBE0-D3(BJ)": 0.73, "r²SCAN": 0.88}, "r²SCAN+rVV10": {"it_is": "a converged saddle", "zero-point_energy_above_the_free_gas's_eV": 0.05, "gas's_wavenumbers_per_cm": [140, 170, 240, 270, 2160], "gas's_bonds_Å": [1.139], "nearest_contacts_Å": "C···B 2.58, C···O 2.65, O···O 2.70, C···O 2.74, C···O 2.83, O···O 2.87", "gas's_Bader_charge": -0.01, "from_its_centre_to_the_untouched_film's_nearest_atom_Å": 2.26, "film's_largest_move_Å": "O 0.46", "film's_strain_energy_eV": 0.31, "film's_bonds_changed": "none", "gas's_atoms_from_its_centre_Å": "O -0.15 0.43 -0.17; C 0.20 -0.58 0.23", "film's_atoms_within_4_Å_of_that_centre": "B -0.87 -0.04 2.51; O 1.12 -0.94 -2.23; O 2.55 0.45 -0.72; O -0.27 1.20 2.42; O -1.49 -1.36 -1.90; O -2.09 -0.23 1.94; Si -0.37 -0.69 -2.85; O 2.20 1.67 1.50; O -0.61 0.91 -2.97; Si -3.05 0.65 0.96; O -3.23 -0.02 -0.49; O -2.37 2.10 0.86; P 2.61 -0.47 -1.98; O -0.22 -1.06 3.14; Si 1.18 1.86 2.71; Si 3.25 1.53 0.28; Si -3.09 -1.09 -1.68"}}, "barrier_to_diffusion_eV": {"r²SCAN+rVV10": 0.89, "rev-vdW-DF2": 0.96, "PBE0-D3(BJ)": 0.98, "r²SCAN": 0.92}, "the_step_across_that_top_in_r²SCAN+rVV10": {"gas's_move_Å": 7.1, "film's_largest_move_Å": 0.1, "smallest_ring_found_that_the_gas_passes_through": "Si₅BPO₇", "top_above_the_minima_on_its_two_sides,_at_the_relaxations'_settings_eV": [0.89, 0.89]}}, "cell 5": {"search": "The potential tried 71 windows and relaxed 21 hops among 37 sites, in 19,325 force calls. The path repeats after 16.9 Å. DFT was run at 2 of its 11 tops, and at 2 of rival paths.", "highest_top": {"energy_above_the_free_gas_eV": {"r²SCAN+rVV10": 0.42, "rev-vdW-DF2": 0.51, "PBE0-D3(BJ)": 0.51, "r²SCAN": 0.68}, "r²SCAN+rVV10": {"it_is": "a converged saddle", "zero-point_energy_above_the_free_gas's_eV": 0.05, "gas's_wavenumbers_per_cm": [140, 180, 210, 270, 2150], "gas's_bonds_Å": [1.14], "nearest_contacts_Å": "C···O 2.61, O···B 2.68, C···O 2.80, O···O 2.80, O···O 2.84, C···O 2.87", "gas's_Bader_charge": -0.02, "from_its_centre_to_the_untouched_film's_nearest_atom_Å": 2.34, "film's_largest_move_Å": "O 0.56", "film's_strain_energy_eV": 0.27, "film's_bonds_changed": "none", "gas's_atoms_from_its_centre_Å": "O 0.26 -0.40 0.11; C -0.34 0.53 -0.15", "film's_atoms_within_4_Å_of_that_centre": "O 1.73 1.22 -1.57; B -1.10 -0.33 2.42; O -2.27 -0.13 1.76; O -1.16 -0.76 -2.58; O -1.52 -2.47 -0.54; O 2.54 1.34 0.95; O -0.40 0.75 2.93; O -0.58 -1.57 2.57; Si 2.20 2.20 -0.36; Si -2.24 -1.49 -1.65; O -3.05 -0.40 -0.77; O 0.97 3.17 -0.05; Si -3.51 -0.36 0.78; Si 2.45 0.32 -2.68; O 1.38 -0.70 -3.33; B 2.72 1.28 2.27; Si -0.12 -0.99 -3.81"}}, "barrier_to_diffusion_eV": {"r²SCAN+rVV10": 0.73, "rev-vdW-DF2": 0.76, "PBE0-D3(BJ)": 0.78, "r²SCAN": 0.75}, "the_step_across_that_top_in_r²SCAN+rVV10": {"gas's_move_Å": 5.9, "film's_largest_move_Å": 0.3, "smallest_ring_found_that_the_gas_passes_through": "Si₇B₂O₉", "top_above_the_minima_on_its_two_sides,_at_the_relaxations'_settings_eV": [0.41, 0.69]}}}, "notes_on_the_results": {"doubts": ["The relaxations from the two sides of cell 2's highest top ended in about the same place, so DFT hasn't shown what it joins."]}, "run_times": ["r²SCAN+rVV10 relaxation and vibrations of the free gas, in VASP (2 atoms): 667 s on 16 vCPUs (AMD EPYC).", "single points in r²SCAN+rVV10, then rev-vdW-DF2, then r²SCAN, then PBE0-D3(BJ), in VASP, 16 runs (2 to 115 atoms): 187 to 3,082 s each on 16 vCPUs (AMD EPYC, Intel Xeon).", "r²SCAN+rVV10 relaxation of the film alone, in VASP, 11 runs (113 atoms): 258 to 996 s each on 16 vCPUs (AMD EPYC, Intel Xeon).", "the search for sites and paths with the learned potential PET-MAD-S 1.6, 5 runs (115 atoms): 2,362 to 6,500 s each on 16 vCPUs (AMD EPYC, Intel Xeon).", "r²SCAN+rVV10 relaxation of the gas at a site, in VASP, 18 runs (115 atoms): 198 to 836 s each on 16 vCPUs (AMD EPYC, Intel Xeon).", "r²SCAN+rVV10 search for the saddle at a top, in VASP, 17 runs (115 atoms): 319 to 905 s each on 16 vCPUs (AMD EPYC, Intel Xeon).", "r²SCAN+rVV10 relaxations from both sides of the highest top, in VASP, 5 runs (115 atoms): 1,390 to 3,617 s each on 16 vCPUs (AMD EPYC, Intel Xeon).", "single points in r²SCAN+rVV10, in VASP, 10 runs (113 atoms): 218 to 423 s each on 16 vCPUs (AMD EPYC, Intel Xeon).", "r²SCAN+rVV10 vibrations of the gas in the held film, in VASP, 10 runs (115 atoms): 828 to 1,509 s each on 16 vCPUs (AMD EPYC, Intel Xeon)."]}